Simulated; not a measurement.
{"formula": "Cd4PoSe3", "space_group": "Pmm2", "property": "a calculation that gave no result", "of": {"calculation": "an absorption spectrum with spin–orbit coupling", "settings": {"gap": "HSE06", "wavelength": 589, "thickness": 500}}, "method": {"name": "an absorption spectrum with spin–orbit coupling, for the crystal as relaxed in r²SCAN+rVV10", "program": "dft"}, "notes": ["The remaining notes are on the crystal's structure and ground state.", "Nearly all the compounds of Po from which the hull is built are copies of like elements' compounds, so a missing competing phase is likelier than usual.", "The ground state's two gaps alone don't show whether spin–orbit coupling has inverted the bands.", "Without spin–orbit coupling, the gap in r²SCAN+rVV10 of a compound of Pb, Bi or Po can be far wider than the real one, as it is in PbTe and Bi₂Te₃.", "With spin–orbit coupling a gap in r²SCAN+rVV10 is usually too narrow, unless the bands are inverted, so it needn't be nearer the real one than the gap without."], "structure": {"cell": {"a": 4.418, "b": 8.854, "c": 6.231}, "sites": [["Cd", "1a", 0, 0, 0], ["Cd", "1b", 0, 0.5, 0.0537], ["Cd", "2h", 0.5, 0.2671, 0.5541], ["Po", "1c", 0.5, 0, 0.2926], ["Se", "1d", 0.5, 0.5, 0.2895], ["Se", "2g", 0, 0.2619, 0.7917]], "relaxed_in": "r²SCAN+rVV10", "starting_structure": "a guess, made by putting other elements into another crystal's structure, with its cell estimated from like compounds, by learned potentials and a fit to DFT's volumes"}, "ground_state": {"method": "r²SCAN+rVV10", "program": "dft", "energy_above_hull_meV_per_atom": 17, "magnetic_order": "none"}, "notes_on_the_results": {"notes": ["With spin–orbit coupling r²SCAN's bands have no gap, against 0.28 eV without it, and a metal's spectrum with the coupling hasn't been set up here."]}, "run_times": {"this_calculation": ["r²SCAN single point, 2 runs (8 atoms): 20 s (36 k-points) and 38 s (144 k-points) on 4 vCPUs (Intel Xeon).", "r²SCAN single point with band energies (8 atoms, 96 k-points, bands at 127 k-points): 22 s on 16 vCPUs (Intel Xeon).", "r²SCAN single point with band energies (8 atoms, 96 k-points, bands at 16 k-points): 61 s on 4 vCPUs (Intel Xeon).", "r²SCAN+SOC single point with band energies (8 atoms, 72 k-points, with a search for the band edges over many further k-points): 4.0 min on 16 vCPUs (Intel Xeon).", "Together these used 78 vCPU-minutes."]}}